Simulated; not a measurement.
{"formula": "NiSn2F6", "space_group": "P-3", "property": "phonon spectrum", "method": {"name": "harmonic phonons by finite displacements in r²SCAN+U+rVV10", "program": "The DFT code for the forces and phonopy 4.13 for the interpolation, with our own scripts for the force constants and sums", "known_error": "In our tests of r²SCAN on magnetic insulators, mostly with a U, the highest optical frequency at Γ, without any longitudinal shift, was typically 1% from the measured one and at worst 35% (17 crystals), and the entropy, which lacks the spins' part, up to 22% too low (4)."}, "notes": ["The force constants are from frozen waves at 8 distinct wavevectors, on a superlattice that is at least 8 Å across.", "Its magnetic state has less symmetry than its space group, as has any distortion that comes with it, which can split modes, and where it makes two kinds of one named point, the softer is listed.", "The LO–TO splitting is from Born charges and ε∞ found by perturbation theory with PBEsol+U, on the crystal as relaxed in PBEsol+U, with a U of 6.2 eV on Ni, so the longitudinal modes and the highest frequency are less sure than the rest.", "The sums over the modes are given whether or not the crystal survives to each temperature, and leave out anharmonicity, thermal expansion and the spins' part.", "An instability between the calculated wavevectors could be missed, as could a weak one to a uniform strain.", "The Debye temperature is that of a Debye spectrum with the same mean frequency, and can lie far from the usual one, which rests on the sound waves.", "The dispersion's lines are in the reciprocal axes of the conventional cell, and run from Γ up to the wave that doubles the primitive cell. A point with * is interpolated, which is least sure for the lowest branches, and can make a real mode imaginary. At ζ = 0 the longitudinal modes have their shift for that direction. On a superlattice under 10 Å across, a low mode with * can be off by half or more, as one was in our test of HfVGe. The moments make some equivalent directions unlike. Each line is only one of those, and its indices don't say which.", "The values leave out spin–orbit coupling.", "The remaining notes are on the crystal's structure and ground state.", "In our tests on five chlorides and bromides, the gap in r²SCAN with a U was up to 1.5 eV too narrow. We have tested no fluoride, whose gap may be several eV too narrow.", "r²SCAN+U+rVV10 can choose the wrong magnetic order, or give one to a crystal that really has none."], "caution": "Some of these results are doubtful; see the notes after them.", "values": {"has_imaginary_modes": false, "highest_frequency_cm-1": 436, "optical_frequencies_at_gamma_cm-1": [72, 89, 89, 105, 105, 112, 145, 195, 195, 223, 223, 226, 244, 244, 249, 249, 269, 297, 297, 316, 362, 386, 386, 431], "frequencies_at_zone_boundary_cm-1": {"A": [37, 37, 69, 96, 96, 100, 100, 106, 140, 158, 201, 201, 214, 214, 227, 227, 245, 245, 248, 276, 296, 296, 321, 380, 380, 411, 428], "L": [41, 51, 51, 75, 83, 92, 100, 133, 137, 138, 173, 198, 202, 212, 234, 245, 261, 261, 268, 284, 306, 316, 348, 376, 384, 402, 416], "M": [44, 50, 61, 66, 88, 90, 95, 125, 141, 153, 176, 182, 214, 218, 231, 238, 253, 264, 297, 313, 320, 330, 331, 350, 386, 424, 436]}, "dispersion_cm-1": {"(ζ, 0, 0)": {"ζ = 0": [0, 0, 0, 72, 89, 105, 105, 112, 145, 188, 195, 195, 223, 223, 226, 244, 246, 249, 269, 297, 297, 316, 342, 362, 386, 431, 431], "ζ = 1/4*": [26, 31, 49, 74, 79, 99, 101, 114, 137, 171, 191, 195, 210, 218, 231, 237, 250, 256, 292, 299, 306, 325, 341, 357, 387, 424, 435], "ζ = 1/2": [44, 50, 61, 66, 88, 90, 95, 125, 141, 153, 176, 182, 214, 218, 231, 238, 253, 264, 297, 313, 320, 330, 331, 350, 386, 424, 436]}, "(ζ, ζ, 0)": {"ζ = 0": [0, 0, 0, 72, 89, 105, 105, 112, 145, 188, 195, 195, 223, 223, 226, 244, 246, 249, 269, 297, 297, 316, 342, 362, 386, 431, 431], "ζ = 1/3*": [30, 57, 57, 89, 89, 89, 108, 128, 128, 157, 172, 172, 224, 224, 237, 241, 241, 255, 315, 318, 318, 327, 327, 329, 417, 417, 423], "ζ = 1/2": [44, 50, 61, 66, 88, 90, 95, 125, 141, 153, 176, 182, 214, 218, 231, 238, 253, 264, 297, 313, 320, 330, 331, 350, 386, 424, 436]}, "(0, 0, ζ)": {"ζ = 0": [0, 0, 0, 72, 89, 89, 105, 105, 130, 145, 195, 195, 223, 223, 244, 244, 245, 249, 249, 269, 297, 297, 356, 386, 386, 405, 431], "ζ = 1/4*": [27, 27, 47, 90, 92, 92, 102, 102, 136, 152, 197, 197, 221, 221, 235, 235, 246, 247, 247, 273, 297, 297, 340, 383, 383, 406, 430], "ζ = 1/2": [37, 37, 69, 96, 96, 100, 100, 106, 140, 158, 201, 201, 214, 214, 227, 227, 245, 245, 248, 276, 296, 296, 321, 380, 380, 411, 428]}}, "density_of_states": {"bin_width_cm-1": 25, "percent_of_modes": [0, 6, 6, 10, 6, 6, 2, 7, 8, 10, 6, 6, 7, 5, 2, 5, 5, 2]}, "mean_frequency_cm-1": 215, "mean_frequency_by_element_cm-1": {"Ni": 221, "Sn": 102, "F": 252}, "debye_temperature_of_the_mean_frequency_K": 413, "widest_gap_cm-1": 0, "zero_point_energy_meV_per_atom": 40.1, "vibrational_free_energy_meV_per_atom": {"50 K": 39, "100 K": 36, "200 K": 19, "298 K": -8, "600 K": -130, "1000 K": -352}, "vibrational_entropy_J_per_K_mol_atoms": {"50 K": 3.8, "100 K": 10.2, "200 K": 21.7, "298 K": 30.2, "600 K": 46.6, "1000 K": 59.1}, "isochoric_heat_capacity_J_per_K_mol_atoms": {"50 K": 6.1, "100 K": 12.8, "200 K": 19.9, "298 K": 22.4, "600 K": 24.3, "1000 K": 24.7}, "isochoric_specific_heat_at_298_K_J_per_g_K": 0.491, "mean_on_site_force_constant_N_per_m": {"Ni": 217, "Sn": 106, "F": 83}, "rms_displacement_along_one_axis_at_298_K_Å": {"Ni": 0.11, "Sn": 0.132, "F": 0.135}, "rms_displacement_along_one_axis_at_0_K_Å": {"Ni": 0.045, "Sn": 0.045, "F": 0.068}, "rms_displacement_by_axis_at_298_K_Å": {"Ni": {"c": 0.139, "perpendicular to c": 0.092}, "Sn": {"c": 0.133, "perpendicular to c": 0.131}, "F": {"c": 0.139, "perpendicular to c": 0.133}}}, "structure": {"cell": {"a": 5.816, "c": 4.27}, "sites": [["Ni", "1a", 0, 0, 0], ["Sn", "2d", "1/3", "2/3", 0.1655], ["F", "6g", 0.1157, 0.3534, 0.7892]], "relaxed_in": "r²SCAN+U+rVV10 (U = 2.4 eV on Ni)", "starting_structure": "a calculated one from the Alexandria database"}, "ground_state": {"method": "r²SCAN+U+rVV10", "program": "dft", "energy_above_hull_meV_per_atom": 95, "magnetic_order": "antiferromagnetic", "kind_of_order_is_decided_in_this_method": false}, "notes_on_the_results": {"notes": ["The optical frequencies at Γ are without the shift of the longitudinal modes, which takes none above the highest.", "The zone's boundary is listed only where a wave doubles the cell. The softest mode there has 75% of its kinetic energy on Sn, 14% on F and 11% on Ni, and moves the atoms mostly perpendicular to c. Sn moves furthest.", "The spectrum has no gap wider than 6 cm⁻¹.", "The displacements are rough, since they rest on long waves that slide layers, chains or molecules past one another.", "The forces are those of its calculated antiferromagnetic order at 0 K.", "The remaining notes are on the crystal's structure and ground state.", "Another structure of this formula, one from Alexandria in space group C2/c, lies 8 meV per atom below the crystal.", "The magnetic order is undecided, since the lowest states are too close to rank with confidence.", "The gap depends on the order: in r²SCAN+U+rVV10 and on the same k-points, another state, with a net moment of 2.0 μB per formula unit, has a gap that is 0.14 eV narrower."]}, "run_times": {"this_property": ["r²SCAN+U+rVV10 single point, 136 runs (spin-polarised): from 14 s (18 atoms, 48 k-points) to 70 s (36 atoms, 24 k-points) on 16 vCPUs, summing to 73 min.", "PBEsol+U single point (18 atoms, 48 k-points, spin-polarised): 46 s on 4 vCPUs (Intel Xeon).", "PBEsol+U relaxation, 2 runs (18 atoms, spin-polarised): 25 s (175 k-points, 2 steps) and 28 s (48 k-points, 9 steps) on 16 vCPUs (Intel Xeon).", "PBEsol+U single point with band energies, 3 runs (18 atoms, 175 k-points, spin-polarised): from 28 s (bands at 55 k-points) to 44 s (bands at 156 k-points) on 16 vCPUs (Intel Xeon), summing to 1.7 min.", "PBEsol+U DFPT permittivity and Born charges with their ground state (18 atoms, 48 k-points, further k-points of its own for the field's response, spin-polarised): 97 s on 16 vCPUs (Intel Xeon).", "phonopy, phonon spectrum and thermal properties from given force constants (9 atoms): 5 s on 4 vCPUs (AMD EPYC).", "phonopy, phonon density of states from given force constants (9 atoms): 4 s on 4 vCPUs (AMD EPYC).", "phonopy, phonon dispersion from given force constants (9 atoms): 2 s on 4 vCPUs (AMD EPYC).", "Together these used 21 vCPU-hours."]}}